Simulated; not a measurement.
{"formula": "RhZn7", "space_group": "Fm-3m", "property": "electric field gradients and quadrupole couplings", "method": {"name": "r²SCAN", "program": "dft", "known_error": "In our tests on 74 crystals, 83 quadrupole couplings of various elements lay typically 10% from the measured ones, and within 25% four times in five, though small ones can be far off."}, "notes": ["The gradients are for atoms at rest. Vzz is the tensor's principal value of largest size. A coupling is the size of eQVzz/h, for the isotope's tabulated quadrupole moment Q (Stone, IAEA, INDC(NDS)-0833, 2021). A site's number counts its element's sites in the structure's order."], "values": {"sites": {"Rh": {"Vzz_1e21_V_per_m2": 0.0}, "Zn1": {"Vzz_1e21_V_per_m2": 0.0}, "Zn2": {"Vzz_1e21_V_per_m2": -4.54, "asymmetry": 0.26, "Vzz_axis": "along ⟨110⟩ (towards a neighbouring Rh)", "isotope": "67Zn", "quadrupole_coupling_size_MHz": 13.4, "highest_NQR_line_MHz": 3.97}}}, "structure": {"cell": {"a": 7.597}, "sites": [["Rh", "4a", 0, 0, 0], ["Zn", "4b", 0.5, 0.5, 0.5], ["Zn", "24d", 0, 0.25, 0.25]], "relaxed_in": "r²SCAN", "starting_structure": "a calculated one from the Alexandria database"}, "ground_state": {"method": "r²SCAN", "program": "dft", "energy_above_hull_meV_per_atom": 45, "magnetic_order": "none"}, "run_times": {"this_property": ["r²SCAN single point with electric field gradients, 2 runs (8 atoms): 12 s (12×12×12 k-mesh) and 18 s (15×15×15 k-mesh) on 4 vCPUs (AMD EPYC)."]}}